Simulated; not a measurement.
{"formula": "NaTl3In2Br6", "space_group": "C2/m", "property": "electric field gradients and quadrupole couplings", "method": {"name": "r²SCAN+rVV10", "program": "dft", "known_error": "In our tests on 74 crystals, 83 quadrupole couplings of various elements lay typically 10% from the measured ones, and within 25% four times in five, though small ones can be far off."}, "notes": ["The gradients are for atoms at rest. Vzz is the tensor's principal value of largest size. A coupling is the size of eQVzz/h, for the isotope's tabulated quadrupole moment Q (Stone, IAEA, INDC(NDS)-0833, 2021). A site's number counts its element's sites in the structure's order.", "Spin–orbit coupling is left out, which can move the gradients at and beside Tl and In. In our tests it moved some heavy elements' by next to nothing, and Bi's in Bi₂Se₃ by over half.", "We haven't compared a gradient at Tl1 and Tl2 with measurement, so the known error doesn't cover it.", "The remaining notes are on the crystal's structure and ground state.", "Without spin–orbit coupling, the gap in r²SCAN+rVV10 of a halide of Tl or Pb is typically about 10% too narrow.", "With spin–orbit coupling a gap in r²SCAN+rVV10 is usually too narrow, so it needn't be nearer the real one than the gap without."], "caution": "Some of these results are doubtful; see the notes after them.", "structure": {"cell": {"a": 8.092, "b": 13.352, "c": 7.868, "beta": 108.26}, "sites": [["Na", "2a", 0, 0, 0], ["Tl", "2d", 0, 0.5, 0.5], ["Tl", "4h", 0, 0.1773, 0.5], ["In", "4g", 0, 0.3382, 0], ["Br", "4i", 0.2204, 0, 0.7409], ["Br", "8j", 0.2254, 0.1556, 0.2236]], "relaxed_in": "r²SCAN+rVV10", "starting_structure": "a calculated one from the Alexandria database"}, "values": {"sites": {"Na": {"Vzz_1e21_V_per_m2": 0.38, "asymmetry": 0.13, "isotope": "23Na", "quadrupole_coupling_size_MHz": 0.955, "highest_NQR_line_MHz": 0.479}, "Tl1": {"Vzz_1e21_V_per_m2": -6.24, "asymmetry": 0.19}, "Tl2": {"Vzz_1e21_V_per_m2": 2.47, "asymmetry": 0.74}, "In": {"Vzz_1e21_V_per_m2": -1.12, "asymmetry": 0.88, "isotope": "115In", "quadrupole_coupling_size_MHz": 20.8, "highest_NQR_line_MHz": 3.24}, "Br1": {"Vzz_1e21_V_per_m2": -2.23, "asymmetry": 0.43, "Vzz_axis": "along its bonds to Na and Tl", "isotope": "79Br", "quadrupole_coupling_size_MHz": 16.6, "highest_NQR_line_MHz": 8.57}, "Br2": {"Vzz_1e21_V_per_m2": -3.4, "asymmetry": 0.47, "Vzz_axis": "towards a neighbouring Na", "isotope": "79Br", "quadrupole_coupling_size_MHz": 25.4, "highest_NQR_line_MHz": 13.2}}}, "ground_state": {"method": "r²SCAN+rVV10", "program": "dft", "energy_above_hull_meV_per_atom": 47, "magnetic_order": "none"}, "notes_on_the_results": {"notes": ["By Löwdin's projections, Br1's p orbital along the axis of Vzz holds 1.85 electrons, and the two across it 1.78 each on average; Br2's p orbital along the axis of Vzz holds 1.85 electrons, and the two across it 1.78 each on average. These counts move charge from anions to cations, so they compare only between sites with like neighbours, and to about 0.03 electron. In our tests an imbalance of under 0.2 electron followed the gradient poorly.", "Where the asymmetry is near 1, Vzz's sign and axis say little."]}, "run_times": {"this_property": ["r²SCAN+rVV10 single point with electric field gradients (12 atoms, 96 k-points): 11 s on 16 vCPUs (Intel Xeon).", "r²SCAN+rVV10 single point (12 atoms, 96 k-points): 7 s on 16 vCPUs (AMD EPYC).", "Together these used 4.8 vCPU-minutes."]}}